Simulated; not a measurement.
{"formula": "Sn4SeS3", "space_group": "Pm", "property": "Seebeck coefficient against doping and temperature", "of": {"carriers": "holes"}, "method": {"name": "Boltzmann equation at a constant relaxation time, on HSE06's bands with spin–orbit coupling, as our own script fitted them to its levels and r²SCAN's", "program": "The DFT code and BoltzTraP2 26.3.1", "known_error": "In our tests on 16 doped crystals with gaps under 1 eV in r²SCAN, it missed 66 measured coefficients by 20 μV/K in the median, and nine in ten by under 70. Our checks add no k-points between the lines that a note describes, so a value can occasionally be off by several times what they show, above all where many bands cross near an edge, as in a supercell."}, "notes": ["Each mass is that of one parabolic band with as many holes and the same conductivity or Seebeck coefficient. Those are of the holes alone, and count the undoped crystal's own among them.", "While one sign of carrier conducts, the coefficient depends on how the relaxation time changes with energy, and not on its length. The second set of values has scattering in proportion to the density of states, which in doped crystals missed measurements by more, nearly always falling short, and sometimes had the wrong sign.", "Doping only moves the Fermi level in the static crystal's bands, which is crude at 10²¹ per cm³. Phonon drag and polarons are left out, and whether the crystal can be so doped or so heated isn't calculated."], "caution": "Some of these results are doubtful; see the notes after them.", "values": {"net_doping_per_cm3": [1e+18, 1e+19, 1e+20, 1e+21], "seebeck_coefficient_microvolt_per_K": {"300 K": [486, 287, 89, 34], "600 K": [540, 342, 144, 66], "900 K": [548, 385, 193, 93]}, "seebeck_coefficient_with_scattering_by_density_of_states_microvolt_per_K": {"300 K": [485, 287, 86, -3], "600 K": [528, 329, 123, -12], "900 K": [498, 352, 150, -6]}, "seebeck_coefficient_by_axis_microvolt_per_K": {"best conducting": {"300 K": [487, 288, 91, 27], "600 K": [542, 343, 146, 54], "900 K": [563, 385, 191, 81]}, "second": {"300 K": [484, 286, 86, 37], "600 K": [533, 334, 134, 67], "900 K": [528, 374, 181, 89]}, "third": {"300 K": [null, null, null, 68], "600 K": [null, null, null, 123], "900 K": [377, 560, 376, 159]}}, "conductivity_over_relaxation_time_1e18_per_ohm_m_s": {"300 K": [0.053, 0.54, 5.6, 40], "600 K": [0.054, 0.54, 5.3, 39], "900 K": [0.053, 0.51, 5.0, 37]}, "conductivity_over_relaxation_time_by_axis_1e18_per_ohm_m_s": {"best conducting": {"300 K": [0.11, 1.1, 11, 74], "600 K": [0.11, 1.1, 11, 72], "900 K": [0.11, 1.1, 10, 69]}, "second": {"300 K": [0.051, 0.51, 5.3, 32], "600 K": [0.05, 0.5, 4.8, 30], "900 K": [0.047, 0.45, 4.3, 28]}, "third": {"300 K": [null, null, null, 13], "600 K": [null, null, null, 14], "900 K": [0.0041, 0.032, 0.4, 13]}}, "undoped_seebeck_coefficient_microvolt_per_K": {"600 K": -281, "900 K": -200}, "undoped_seebeck_coefficient_with_scattering_by_density_of_states_microvolt_per_K": {"600 K": -550, "900 K": -301}, "undoped_seebeck_coefficient_by_axis_microvolt_per_K": {"best conducting": {"600 K": -30, "900 K": 38}, "second": {"600 K": -385, "900 K": -284}, "third": {"600 K": -969, "900 K": -735}}, "undoped_conductivity_over_relaxation_time_1e18_per_ohm_m_s": {"600 K": 0.00039, "900 K": 0.016}, "undoped_conductivity_over_relaxation_time_by_axis_1e18_per_ohm_m_s": {"best conducting": {"600 K": 0.00059, "900 K": 0.024}, "second": {"600 K": 0.00042, "900 K": 0.017}, "third": {"600 K": 0.00015, "900 K": 0.008}}, "undoped_carriers_of_each_sign_per_cm3": {"600 K": 2500000000000000.0, "900 K": 1.2e+17}, "fermi_level_below_the_valence_band_top_eV": {"300 K": [-0.09, -0.02, 0.08, 0.44], "600 K": [-0.22, -0.09, 0.06, 0.42], "900 K": [-0.36, -0.18, 0.03, 0.39]}, "conductivity_mass_in_electron_masses": {"300 K": [0.53, 0.52, 0.5, 0.71], "600 K": [0.52, 0.52, 0.53, 0.73], "900 K": [0.55, 0.55, 0.57, 0.76]}, "seebeck_mass_in_electron_masses": {"300 K": [0.94, 0.92, 0.68, 1.1], "600 K": [0.72, 0.71, 0.62, 1.1], "900 K": [0.67, 0.67, 0.65, 1.1]}, "highest_power_factor_over_relaxation_time_1e10_W_per_m_K2_s": {"300 K": 6.1, "600 K": 17, "900 K": 32}, "doping_at_that_power_factor_per_cm3": {"300 K": 4e+19, "600 K": 1e+21, "900 K": 1e+21}, "seebeck_coefficient_at_that_power_factor_microvolt_per_K": {"300 K": 170, "600 K": 66, "900 K": 93}, "with_a_coefficient_of_at_least_100_microvolt_per_K": {"highest_power_factor_over_relaxation_time_1e10_W_per_m_K2_s": {"600 K": 11, "900 K": 27}, "doping_at_that_power_factor_per_cm3": {"600 K": 7e+19, "900 K": 7e+20}, "seebeck_coefficient_at_that_power_factor_microvolt_per_K": {"600 K": 173, "900 K": 100}}, "gap_of_these_bands_eV": 0.99}, "structure": {"cell": {"a": 4.498, "b": 3.996, "c": 11.243, "beta": 90.02}, "sites": [["Sn", "1a", 0, 0, 0], ["Sn", "1a", 0.2268, 0, 0.5114], ["Sn", "1b", 0.4645, 0.5, 0.2675], ["Sn", "1b", 0.7296, 0.5, 0.7713], ["Se", "1a", 0.8785, 0, 0.2418], ["S", "1a", 0.3499, 0, 0.7413], ["S", "1b", 0.3758, 0.5, 0.0357], ["S", "1b", 0.8476, 0.5, 0.543]], "relaxed_in": "r²SCAN+rVV10", "starting_structure": "a calculated one from the Open Quantum Materials Database"}, "ground_state": {"method": "r²SCAN+rVV10", "program": "dft", "energy_above_hull_meV_per_atom": 4, "magnetic_order": "none"}, "notes_on_the_results": {"notes": ["The bands are r²SCAN's, corrected by a fit to HSE06's own levels at 54 k-points. Near the edges the fit misses a point that is left out of it by about 3 meV, on average.", "The bands have a gap of 0.99 eV, against a gap of 0.85 eV in r²SCAN with spin–orbit coupling. HSE06 was made self-consistent on a thin k-mesh, which can widen a narrow gap by about 0.05 eV.", "Within 0.3 eV of their top, the valence bands have maxima at the zone-boundary point k = (0.5, 0, 0) (one valley). Here k is in the reciprocal axes of the conventional cell. Valleys with a barrier of under 15 meV between them count as one. Where two bands cross, the interpolation can make the crossing look like a valley.", "The sums count the calculated bands' states within 1.2 eV of the band edges, with BoltzTraP2's limit on the Fermi function's argument (fd._FD_XMAX) set to 60. For the second set, our script finds the mean squared velocity at each energy in bins of 0.005 meV, on up to eight randomly shifted k-meshes.", "BoltzTraP2 interpolated the bands from 4,898 k-points that symmetry leaves distinct, and misses further points near the edges by about 1 meV. The crystal's lattice planes lie up to 11.2 Å apart, so each k-point near a band edge was put on a line of 16 across the zone, at right angles to those planes. As a check, the sums were repeated with lines of half as many, and with a Fourier series that is smoother from one line to the next, each time with other random shifts. That changes the given tables of Seebeck coefficients and conductivities by 2% or less, with a coefficient's size taken as at least 86 μV/K and at most 500. The values along an axis are null wherever it conducts under 2% as well as the best, since the fit's errors of a few meV can exceed the bands' own dispersion along it.", "The undoped crystal's own electrons and holes change the coefficient by 10 μV/K or more up to 10¹⁸ per cm³ at 900 K, and the second set's often at heavier doping and lower temperature too. Those values hang on the gap, and on giving electrons and holes the same relaxation time.", "The undoped values hang on the gap, and the coefficient above all on the assumption that electrons and holes have the same relaxation time. At 600 K they hold only for a perfect crystal, since a real one's defects can outnumber so few carriers. At 300 K so few carriers cross the gap that they aren't given.", "The values without an axis are for grains of all orientations side by side. In so low a symmetry the axes are the conductivity's principal ones, which are found anew at each doping and temperature. It can conduct under 5% as well along the third as it does at best, so the coefficient there is of little use, and a few carriers of the other sign can set it.", "The highest power factor is sought among the dopings of 10¹⁷ to 10²¹ per cm³ that give the coefficient the carriers' own sign, and leave the Fermi level within 0.5 eV of the gap. At 600 and 900 K it is still rising at one of those limits. At 600 and 900 K its coefficient is under 100 μV/K in size, so the carriers' own conduction of heat would leave a poor thermoelectric.", "The remaining notes are on the crystal's structure and ground state.", "At its size, the gap in r²SCAN+rVV10 is typically 20 to 40% too narrow, by our tests, and can be under half the real one."]}, "run_times": {"this_property": ["r²SCAN single point, 2 runs (8 atoms): 9 s (50 k-points) and 22 s (196 k-points) on 4 vCPUs (AMD EPYC).", "r²SCAN single point with band energies (8 atoms, 100 k-points, bands at 191 k-points): 9 s on 16 vCPUs (AMD EPYC).", "r²SCAN single point with band energies (8 atoms, 100 k-points, bands at 32 k-points): 23 s on 4 vCPUs (AMD EPYC).", "r²SCAN+SOC single point with band energies, 9 runs (8 atoms, 100 k-points): from 15 s (bands at 28 k-points) to 39 s (bands at 129 k-points) on 16 vCPUs (AMD EPYC), summing to 4.0 min.", "Gaussian-process model of a hybrid's correction to the bands, 3 runs: 2 s each on 4 vCPUs (AMD EPYC), summing to 6 s.", "HSE06+SOC single point with band energies, 2 runs (8 atoms, 18 k-points, light settings): 1.8 min (bands at 20 k-points) and 2.5 min (bands at 26 k-points) on 16 vCPUs (AMD EPYC).", "r²SCAN+SOC single point with band energies, 29 runs (8 atoms, 100 k-points): from 43 s to 1.8 min (both of those: bands at 150 k-points) on 16 vCPUs (Intel Xeon), summing to 38 min.", "BoltzTraP2, band interpolation and Boltzmann transport, 3 runs (8 atoms, 16 bands): from 3.2 min (2,470 irreducible k-points) to 7.7 min (4,898 irreducible k-points) on 16 vCPUs (AMD EPYC), summing to 16 min.", "BoltzTraP2, band interpolation and search for valleys (8 atoms, 16 bands, 558 irreducible k-points): 30 s on 4 vCPUs (AMD EPYC).", "Together these used 17 vCPU-hours."]}}